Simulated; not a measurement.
{"formula": "Pd8AuSn6", "space_group": "R-3", "property": "electric field gradients and quadrupole couplings", "method": {"name": "r²SCAN", "program": "our DFT code", "known_error": "These runs use's own PAW data, which differ from the ground state's."}, "notes": ["The gradients are for atoms at rest. Vzz is the tensor's principal value of largest size. A coupling is the size of eQVzz/h, for the isotope's tabulated quadrupole moment Q (Stone, IAEA, INDC(NDS)-0833, 2021). A site's number counts its element's sites in the structure's order.", "Spin–orbit coupling is left out, which can move the gradients at and beside Au and Sn. In our tests it moved some heavy elements' by next to nothing, and Bi's in Bi₂Se₃ by over half."], "caution": "Some of these results are doubtful; see the notes after them.", "structure": {"cell": {"a": 7.81, "c": 16.454}, "sites": [["Pd", "6c", 0, 0, 0.3239], ["Pd", "18f", 0.0026, 0.3482, 0.7308], ["Au", "3a", 0, 0, 0], ["Sn", "18f", 0.0081, 0.3217, 0.2294]], "relaxed_in": "r²SCAN", "starting_structure": "a calculated one from the Alexandria database"}, "values": {"sites": {"Pd1": {"Vzz_1e21_V_per_m2": 3.07, "asymmetry": 0.0, "isotope": "105Pd", "quadrupole_coupling_size_MHz": 48.9, "highest_NQR_line_MHz": 14.7}, "Pd2": {"Vzz_1e21_V_per_m2": 2.3, "asymmetry": 0.38, "isotope": "105Pd", "quadrupole_coupling_size_MHz": 36.7, "highest_NQR_line_MHz": 10.7}, "Au": {"Vzz_1e21_V_per_m2": 17.6, "asymmetry": 0.0, "Vzz_axis": "along c", "isotope": "197Au", "quadrupole_coupling_size_MHz": 232, "highest_NQR_line_MHz": 116}, "Sn": {"Vzz_1e21_V_per_m2": -4.44, "asymmetry": 0.32}}}, "ground_state": {"method": "r²SCAN", "program": "our DFT code", "energy_above_hull_meV_per_atom": 75, "magnetic_order": "none"}, "notes_on_the_results": {"notes": ["By Löwdin's projections in our DFT code, Au's d orbitals hold 9.72 electrons, and dxy + dx²−y² − (dxz + dyz)/2 − dz² is −0.04, with z along the axis of Vzz. These counts move charge from anions to cations, so they compare only between sites with like neighbours, and to about 0.03 electron. A positive imbalance makes Vzz more positive, but uneven p orbitals, which aren't counted, often outweigh it.", "The gradient at Pd1 and Pd2 is what is left of large parts that cancel. In our repeats of gradients over 0.3 × 10²¹ V/m² that passed our other checks, our DFT code's and VASP's sizes differed by over a quarter at 3 of 36 sites of Pd.", "The gradient at Au is less sure than the known error says. Those of linear gold(I) were 11 to 38% too small, and those of square-planar gold(III) up to 1.9 mm/s off, most of all where the measured one is near zero.", "At Pd1, Pd2 and Sn, a coarser mesh of k-points may change the gradient by up to a quarter, or by 0.04 × 10²¹ V/m² where it is small."]}, "run_times": {"this_property": ["Our DFT code, r²SCAN single point with electric field gradients (15 atoms, 640 k-points): 2.6 min on 4 vCPUs (Intel Xeon).", "Our DFT code, r²SCAN single point with electric field gradients on a coarser k-mesh as a check (15 atoms, 324 k-points): 85 s on 4 vCPUs (Intel Xeon).", "Our DFT code, r²SCAN single point (15 atoms, 324 k-points): 24 s on 16 vCPUs (Intel Xeon).", "Together these used 22 vCPU-minutes."]}}